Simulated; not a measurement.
{"formula": "La2MnIr3As4", "space_group": "P-4m2", "property": "relaxed structure and formation energy", "method": {"name": "r²SCAN", "program": "dft", "known_error": "On magnetic metals in our tests, it missed measured formation enthalpies by 0.08 eV per atom and volumes by 2% on average. Its competing phases and elements may have used any of our builds. Put on one zero, their energies agreed within 0.13 meV per atom in nine of ten, but about one magnetic run in fifty ended in another state."}, "notes": ["A learned potential took the relaxation's first steps, and DFT finished it. No distortion of lower symmetry was looked for, except any that an order of spins or orbitals brings, so the crystal may be unstable against one.", "The values with spin–orbit coupling rest on a further run, with no atom moved and the spins started along c. All the others leave it out.", "The hull is built from a list of measured and predicted phases of these elements, in the same method. Most of those were relaxed by a learned potential and then loosely by DFT, which in a few left the potential's cell as it was.", "In our tests the cohesive energies of 22 transition metals missed by 0.4 eV per atom on average, and a compound carries its elements' errors in proportion.", "The states at the Fermi level are averaged over about 0.1 eV.", "A label such as Ir1 counts that element's sites, in the structure's order.", "Our list of phases has no other structure of this formula, so none was compared.", "r²SCAN can give a metal moments that are too large, or that the real one lacks, and can choose the wrong order."], "structure": {"cell": {"a": 4.348, "c": 10.078}, "sites": [["La", "2g", 0, 0.5, 0.2582], ["Mn", "1a", 0, 0, 0], ["Ir", "1b", 0.5, 0.5, 0], ["Ir", "2g", 0, 0.5, 0.6134], ["As", "1c", 0.5, 0.5, 0.5], ["As", "1d", 0, 0, 0.5], ["As", "2g", 0, 0.5, 0.8618]], "relaxed_in": "r²SCAN", "before_relaxation": {"source": "a calculated one from the Alexandria database", "space_group": "P-4m2", "cell": {"a": 4.359, "c": 10.098}, "sites": [["La", "2g", 0, 0.5, 0.2562], ["Mn", "1a", 0, 0, 0], ["Ir", "1b", 0.5, 0.5, 0], ["Ir", "2g", 0, 0.5, 0.6176], ["As", "1c", 0.5, 0.5, 0.5], ["As", "1d", 0, 0, 0.5], ["As", "2g", 0, 0.5, 0.865]]}}, "values": {"formation_energy_eV_per_atom": -0.914, "energy_above_hull_meV_per_atom": 85, "cohesive_energy_eV_per_atom": 5.31, "band_gap_eV": 0.0, "states_at_fermi_level_per_eV_per_atom": 0.39, "unenhanced_sommerfeld_coefficient_mJ_per_K2_per_mol_of_atoms": 0.91, "density_g_per_cm3": 10.54, "volume_Å3_per_atom": 19.05, "magnetic_order": "antiferromagnetic", "kind_of_order_is_decided_in_this_method": true, "net_moment_μB_per_formula_unit": 0.0, "formation_energy_with_spin_orbit_eV_per_atom": -0.905, "band_gap_with_spin_orbit_eV": 0.0, "states_at_fermi_level_with_spin_orbit_per_eV_per_atom": 0.38, "dimensions_of_bonding": 3, "is_polar": false, "nearest_neighbours_Å": {"Ir–As": 2.46, "Mn–As": 2.58, "La–As": 3.27}, "neighbours": {"La": "8 As (4 at 3.27 and 4 at 3.30 Å), 7 Ir (4 at 3.34, 2 at 3.39 and 1 at 3.58 Å) and 2 Mn at 3.39 Å [1 more As at 3.99 Å]", "Mn": "4 As at 2.58 Å, 4 Ir at 3.07 Å and 4 La at 3.39 Å [MnAs₄ tetrahedron, angles 107 to 115°]", "Ir1": "4 As at 2.58 Å, 4 Mn at 3.07 Å and 4 La at 3.39 Å [IrAs₄ tetrahedron, angles 107 to 115°]", "Ir2": "5 As (4 at 2.46 and 1 at 2.50 Å) and 5 La (4 at 3.34 and 1 at 3.58 Å) [distorted IrAs₅ square pyramid]", "As1 and As2": "4 Ir at 2.46 Å and 4 La at 3.27 Å", "As3": "3 Ir (1 at 2.50 and 2 at 2.58 Å), 2 Mn at 2.58 Å and 4 La at 3.30 Å"}, "shortest_distances_of_other_pairs_Å": {"Ir–Ir": 3.83}, "lowest_mixture_of_other_formulas": [{"formula": "LaAs", "space_group": "Fm-3m", "share_of_atoms": 0.4, "formation_energy_eV_per_atom": -1.838, "structure_is_from": "the Materials Project"}, {"formula": "IrAs2", "space_group": "P2_1/c", "share_of_atoms": 0.3, "formation_energy_eV_per_atom": -0.555, "structure_is_from": "the Materials Project"}, {"formula": "MnIr", "space_group": "P4/mmm", "share_of_atoms": 0.167, "formation_energy_eV_per_atom": -0.471, "structure_is_by_analogy": true}, {"formula": "MnIr7", "space_group": "Fm-3m", "share_of_atoms": 0.133, "formation_energy_eV_per_atom": -0.144, "structure_is_from": "Alexandria"}], "energy_above_that_mixture_meV_per_atom": 85}, "notes_on_the_results": {"notes": ["Through its 8 As, La shares faces with 4 La and 5 Ir, edges with 4 La, 2 Mn and 2 Ir, and corners with 4 La, 4 Mn and 8 Ir. Through its 4 As, Mn shares edges with 4 La and 4 Ir, and corners with 8 La, 4 Mn (Mn–As–Mn 115°) and 4 Ir. Through its 4 As, Ir1 shares edges with 4 La and 4 Mn, and corners with 8 La and 8 Ir (Ir–As–Ir 115 to 123°). Through its 5 As, Ir2 shares faces with 5 La, edges with 4 Ir, and corners with 4 La, 2 Mn and 6 Ir (Ir–As–Ir 123 to 125°).", "The formation energy is relative to double hcp La, antiferromagnetic δ-Mn (lower in r²SCAN than its usual form), fcc Ir and black As (not its usual form)."]}, "run_times": {"relaxation_and_ground_state": ["The learned potential PET-OMat, first guess at the structure, which DFT may not use (10 atoms): 12 s on 4 vCPUs (AMD EPYC).", "r²SCAN single point, 2 runs (10 atoms, spin-polarised): 18 s (64 k-points) and 27 s (256 k-points, light settings) on 4 vCPUs (AMD EPYC).", "r²SCAN single point, 8 runs (spin-polarised): from 17 s (20 atoms, 128 k-points, light settings) to 51 s (20 atoms, 240 k-points) on 16 vCPUs (AMD EPYC), summing to 3.4 min.", "r²SCAN relaxation, 2 runs (spin-polarised): 20 s (10 atoms, 196 k-points, 5 steps) and 57 s (20 atoms, 112 k-points, 4 steps) on 16 vCPUs (AMD EPYC).", "r²SCAN single point with band energies (20 atoms, 240 k-points, bands at 113 k-points, spin-polarised): 1.9 min on 16 vCPUs (AMD EPYC).", "r²SCAN single point with density of states (20 atoms, 60 k-points, 480-point k-mesh for the density of states, spin-polarised): 60 s on 16 vCPUs (AMD EPYC).", "r²SCAN+SOC single point with density of states (20 atoms, 60 k-points, 480-point k-mesh for the density of states): 2.5 min on 16 vCPUs (AMD EPYC).", "Together these used 2.8 vCPU-hours."]}}